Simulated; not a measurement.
{"material": "IrSn₂ on 6H-SiC(0001)", "family": "contacts to silicon carbide", "design": {"semiconductor": "6H-SiC", "face": "(0001)", "contact": "IrSn2"}, "name": "IrSn₂ on 6H-SiC(0001)", "semiconductor": "6H-SiC", "semiconductor_face": "(0001)", "contact": "IrSn2", "contact_structure": "relaxed from COD 9009019", "contact_space_group": "Fm-3m", "spin": "none, so any magnetic order is left out", "terminating_element": null, "segregated_element": null, "method": "Periodic cells of alternating semiconductor and contact, each with two interfaces and its own orientation of the contact, which takes the strain. The learned potential PET-MAD chose each cell's endings and arrangement. Our DFT code then relaxed all but the semiconductor's middle in r²SCAN (PAW, 480 eV). A barrier joins r²SCAN's Fermi level to the bulk's HSE06 band edges through the electrostatic potential in that middle, with spin–orbit coupling in the valence edge. It is the named face's, and the interface energy is the mean of that face's and the opposite one's. The interface energy is against the bulk semiconductor and the strained contact, whose strain energy is the learned potential's, at the chemical potentials given, and against the pure element for any added atoms. A relaxation has settled once its forces are under 0.12 eV/Å and the next step promises under 0.03 eV, or once they are under 0.35 eV/Å and two steps have gained under 0.03 eV.", "check_against_measurements": {"summary": "This method failed its comparison with measurements on such contacts. Against 8 published barriers of cleanly laid or reacted contacts on bare 6H-SiC, it was 0.39 eV off (root mean square), and 0.18 eV too high on average. Seven more, on oxygen-covered 3C-SiC, were 0.71 eV too low. Over all 15, the difference between two contacts was 0.51 eV off, which is worse than the 0.41 eV of predicting none, and had the right sign in only 12 of 23 pairs that differ by 0.2 eV or more. Most compounds, and interface energies, are unchecked. The calculated gaps are 0.11 to 0.14 eV under the measured ones in Hara's thesis (Kyoto University). So these values are this method's, and aren't known to be a real contact's.", "properties": {}}, "notes": ["on this polar face the barrier is rough, as the potential's slope in the semiconductor's middle is followed in a straight line to the face", "every interface is clean and at 0 K; the search lets the outer 3 to 4 Å of each crystal mix, which for a reactive metal can take up most or all of the contact, as that may be only 11 Å thick", "the search is short and can miss the lowest arrangement, and the barriers have no image lowering or band bending", "the k-mesh is shifted to leave out the zone's centre, so states at a band's very edge aren't sampled; a negative barrier means that the Fermi level lies in the band, and its size is rough", "VASP supplied the band edges' small steps from the k-mesh to the true extrema, and the spin–orbit shift", "the search could add or remove outer atoms, so the element that meets the contact needn't be the one that usually ends this face"], "electron_barrier_eV": 1.31, "hole_barrier_eV": 1.6, "hse06_band_gap_eV": 2.91, "interface_energy_J_per_m2": 1.6, "values_are": "means over the cells", "cells_without_a_result": 0, "barrier_standard_error_eV": 0.23, "barrier_standard_error_is": "from these cells' scatter", "chemical_potentials_against_the_elements_eV": {"Si": -0.36, "C": -0.36, "Ir": -0.57, "Sn": -0.29}, "cells": [{"contact_face": "(111)", "contact_strains_percent": [2.5, 2.5], "area_angstrom2": 73.8, "formula": "C81Ir18Si91Sn27", "electron_barrier_eV": 1.54, "hole_barrier_eV": 1.37, "interface_energy_J_per_m2": 1.51, "rough_electron_barrier_at_the_opposite_face_eV": 1.13, "k_mesh": [4, 4, 1], "largest_force_eV_per_angstrom": 0.104, "relaxation_settled": true, "thickest_mixed_layer_angstrom": 0.6, "contact_atoms": 45, "contact_atoms_over_3.6_angstrom_from_the_semiconductors": 25, "structure_from_the_learned_potential": {"lattice_angstrom": [[9.23, 0.0, 0.0], [-4.615, 7.993, 0.0], [0.031, -3.749, 38.105]], "species": ["Sn", "Sn", "Sn", "Sn", "Sn", "Sn", "Sn", "Sn", "Ir", "Ir", "Ir", "Ir", "Ir", "Ir", "Si", "Si", "Si", "Si", "Si", "Si", "Si", "Si", "Si", "C", "C", "C", "C", "C", "C", "C", "C", "C", "Si", "Si", "Si", "Si", "Si", "Si", "Si", "Si", "Si", "C", "C", "C", "C", "C", "C", "C", "C", "C", "Si", "Si", "Si", "Si", "Si", "Si", "Si", "Si", "Si", "C", "C", "C", "C", "C", "C", "C", "C", "C", "Si", "Si", "Si", "Si", "Si", "Si", "Si", "Si", "Si", "C", "C", "C", "C", "C", "C", "C", "C", "C", "Si", "Si", "Si", "Si", "Si", "Si", "Si", "Si", "Si", "C", "C", "C", "C", "C", "C", "C", "C", "C", "Si", "Si", "Si", "Si", "Si", "Si", "Si", "Si", "Si", "C", "C", "C", "C", "C", "C", "C", "C", "C", "Si", "Si", "Si", "Si", "Si", "Si", "Si", "Si", "Si", "C", "C", "C", "C", "C", "C", "C", "C", "C", "Si", "Si", "Si", "Si", "Si", "Si", "Si", "Si", "Si", "C", "C", "C", "C", "C", "C", "C", "C", "C", "Si", "Si", "Si", "Si", "Si", "Si", "Si", "Si", "Si", "C", "C", "C", "C", "C", "C", "C", "C", "C", "Si", "Si", "Si", "Si", "Si", "Si", "Si", "Si", "Si", "Ir", "Sn", "Sn", "Sn", "Si", "Ir", "Ir", "Ir", "Sn", "Sn", "Sn", "Sn", "Sn", "Sn", "Sn", "Sn", "Ir", "Ir", "Ir", "Ir", "Sn", "Sn", "Sn", "Sn", "Sn", "Sn", "Sn", "Sn", "Ir", "Ir", "Ir", "Ir"], "cartesian_positions_angstrom": [[5.399, 5.981, -16.883], [0.675, 5.829, -16.819], [7.62, 2.072, -16.768], [3.088, 1.998, -16.487], [5.683, 0.26, -14.984], [3.039, 4.798, -14.983], [-1.703, 4.746, -15.03], [0.454, 0.529, -14.947], [0.552, 5.515, -13.819], [7.596, 2.34, -13.778], [3.15, 7.154, -13.674], [1.755, 2.603, -13.682], [4.577, 2.364, -13.684], [-3.233, 6.356, -13.505], [6.062, 3.76, -12.492], [0.032, 3.561, -12.468], [1.929, 0.605, -12.41], [-1.228, 6.464, -12.366], [3.256, 3.652, -12.168], [4.256, 5.818, -12.113], [7.423, 0.823, -12.122], [1.408, 6.737, -12.109], [4.558, 0.705, -12.095], [0.008, 3.549, -10.522], [6.14, 3.591, -10.495], [1.555, 0.826, -10.491], [-1.474, 6.223, -10.447], [1.541, 6.25, -10.319], [7.674, 0.89, -10.319], [3.07, 3.51, -10.316], [4.57, 6.189, -10.308], [4.595, 0.917, -10.253], [-1.526, 4.443, -9.859], [0.032, 1.772, -9.852], [-3.067, 7.066, -9.822], [1.526, 4.439, -9.797], [6.133, 1.828, -9.747], [3.038, 1.75, -9.721], [4.612, 4.415, -9.717], [-0.005, 7.121, -9.682], [3.074, 7.107, -9.678], [-1.532, 4.437, -7.934], [0.015, 1.778, -7.931], [-3.07, 7.094, -7.908], [1.528, 4.442, -7.895], [6.153, 1.8, -7.864], [4.618, 4.425, -7.846], [3.054, 1.767, -7.842], [3.073, 7.112, -7.824], [-0.004, 7.108, -7.823], [-1.525, 2.67, -7.264], [-3.067, 5.322, -7.253], [0.015, 0.004, -7.251], [-0.006, 5.322, -7.241], [1.529, 2.669, -7.24], [3.072, 5.322, -7.229], [-1.552, 7.986, -7.22], [4.604, 2.657, -7.216], [6.15, 0.015, -7.213], [0.006, 0.004, -5.355], [7.697, 2.666, -5.362], [6.157, 5.327, -5.356], [-1.545, 7.991, -5.336], [1.532, 2.667, -5.348], [-0.003, 5.325, -5.349], [1.536, 7.999, -5.333], [4.611, 2.661, -5.334], [3.072, 5.326, -5.343], [3.079, 7.107, -4.721], [6.156, 1.78, -4.717], [4.615, 4.44, -4.719], [-3.078, 7.102, -4.717], [0.0, 1.778, -4.72], [-1.537, 4.439, -4.72], [-0.003, 7.104, -4.717], [3.071, 1.775, -4.715], [1.535, 4.44, -4.716], [3.077, 7.105, -2.831], [6.153, 1.776, -2.831], [4.615, 4.441, -2.831], [-3.077, 7.105, -2.831], [0.0, 1.776, -2.831], [-1.538, 4.441, -2.831], [0.0, 7.105, -2.831], [3.077, 1.776, -2.831], [1.538, 4.441, -2.831], [1.538, 6.217, -2.204], [4.615, 0.888, -2.204], [3.077, 3.553, -2.204], [4.615, 6.217, -2.204], [7.692, 0.888, -2.204], [6.153, 3.553, -2.204], [-1.538, 6.217, -2.204], [1.538, 0.888, -2.204], [0.0, 3.553, -2.204], [1.538, 6.217, -0.317], [4.615, 0.888, -0.317], [3.077, 3.553, -0.317], [4.615, 6.217, -0.317], [7.692, 0.888, -0.317], [6.153, 3.553, -0.317], [-1.538, 6.217, -0.317], [1.538, 0.888, -0.317], [0.0, 3.553, -0.317], [0.0, 0.0, 0.314], [7.692, 2.664, 0.314], [6.153, 5.329, 0.314], [-1.538, 7.993, 0.314], [1.538, 2.664, 0.314], [0.0, 5.329, 0.314], [1.538, 7.993, 0.314], [4.615, 2.664, 0.314], [3.077, 5.329, 0.314], [0.0, 0.0, 2.206], [7.692, 2.664, 2.206], [6.153, 5.329, 2.206], [-1.538, 7.993, 2.206], [1.538, 2.664, 2.206], [0.0, 5.329, 2.206], [1.538, 7.993, 2.206], [4.615, 2.664, 2.206], [3.077, 5.329, 2.206], [1.538, 6.217, 2.831], [4.615, 0.888, 2.831], [3.077, 3.553, 2.831], [4.615, 6.217, 2.831], [7.692, 0.888, 2.831], [6.153, 3.553, 2.831], [-1.538, 6.217, 2.831], [1.538, 0.888, 2.831], [0.0, 3.553, 2.831], [1.549, 6.22, 4.721], [4.622, 0.896, 4.721], [3.077, 3.553, 4.702], [4.605, 6.222, 4.721], [7.692, 0.888, 4.733], [6.151, 3.543, 4.722], [-1.537, 6.218, 4.726], [1.53, 0.896, 4.721], [0.003, 3.543, 4.721], [3.076, 7.117, 5.38], [6.163, 1.771, 5.379], [4.609, 4.439, 5.328], [-3.09, 7.113, 5.336], [-0.01, 1.772, 5.38], [-1.538, 4.425, 5.336], [0.014, 7.114, 5.336], [3.076, 1.784, 5.328], [1.544, 4.438, 5.329], [4.607, 4.437, 7.207], [1.547, 4.437, 7.208], [3.077, 1.787, 7.208], [0.023, 7.12, 7.216], [-1.538, 4.416, 7.216], [-3.1, 7.12, 7.215], [6.174, 1.766, 7.3], [-0.02, 1.766, 7.3], [3.077, 7.13, 7.301], [-0.005, 5.333, 7.78], [-3.072, 5.333, 7.779], [-1.539, 7.988, 7.78], [1.526, 2.658, 7.843], [4.628, 2.659, 7.843], [3.077, 5.345, 7.843], [1.533, 7.993, 7.985], [-4.61, 7.992, 7.986], [-1.538, 2.672, 7.986], [-3.075, 5.332, 9.618], [-0.003, 5.333, 9.618], [-1.538, 7.99, 9.619], [1.525, 2.659, 9.736], [4.626, 2.659, 9.737], [3.076, 5.345, 9.736], [1.505, 7.976, 9.98], [-4.583, 7.975, 9.98], [-1.54, 2.704, 9.981], [4.63, 4.452, 10.201], [3.075, 1.759, 10.199], [1.521, 4.452, 10.202], [-1.539, 4.594, 10.399], [-0.128, 7.032, 10.401], [-2.948, 7.031, 10.401], [0.053, 1.809, 10.651], [3.077, 7.045, 10.65], [6.099, 1.81, 10.653], [-1.536, 6.216, 12.36], [3.079, 1.085, 12.639], [5.213, 4.783, 12.642], [0.951, 4.779, 12.647], [7.69, 0.886, 13.003], [0.471, 2.042, 13.147], [3.08, 6.563, 13.148], [5.682, 2.045, 13.15], [-3.72, 7.474, 14.054], [-1.536, 3.695, 14.052], [0.646, 7.473, 14.05], [3.088, 3.546, 14.274], [3.082, 6.274, 15.95], [5.443, 2.188, 15.954], [-1.539, 6.215, 16.125], [0.72, 2.193, 15.947], [0.722, 7.512, 16.79], [3.077, 3.569, 16.894], [-3.79, 7.518, 16.799], [-1.536, 3.611, 16.801], [5.345, 4.855, 17.74], [7.699, 0.882, 17.65], [0.807, 4.858, 17.732], [3.082, 0.95, 17.711], [0.719, 7.498, 19.522], [3.058, 3.584, 19.628], [-3.783, 7.499, 19.533], [-1.532, 3.611, 19.538], [3.118, 0.896, 20.428], [0.745, 4.848, 20.482], [7.662, 0.888, 20.306], [5.401, 4.906, 20.486]]}, "structure_relaxed_in_r2scan": {"lattice_angstrom": [[9.23, 0.0, 0.0], [-4.615, 7.993, 0.0], [-0.038, -3.702, 38.051]], "species": ["Sn", "Sn", "Sn", "Sn", "Sn", "Sn", "Sn", "Sn", "Ir", "Ir", "Ir", "Ir", "Ir", "Ir", "Si", "Si", "Si", "Si", "Si", "Si", "Si", "Si", "Si", "C", "C", "C", "C", "C", "C", "C", "C", "C", "Si", "Si", "Si", "Si", "Si", "Si", "Si", "Si", "Si", "C", "C", "C", "C", "C", "C", "C", "C", "C", "Si", "Si", "Si", "Si", "Si", "Si", "Si", "Si", "Si", "C", "C", "C", "C", "C", "C", "C", "C", "C", "Si", "Si", "Si", "Si", "Si", "Si", "Si", "Si", "Si", "C", "C", "C", "C", "C", "C", "C", "C", "C", "Si", "Si", "Si", "Si", "Si", "Si", "Si", "Si", "Si", "C", "C", "C", "C", "C", "C", "C", "C", "C", "Si", "Si", "Si", "Si", "Si", "Si", "Si", "Si", "Si", "C", "C", "C", "C", "C", "C", "C", "C", "C", "Si", "Si", "Si", "Si", "Si", "Si", "Si", "Si", "Si", "C", "C", "C", "C", "C", "C", "C", "C", "C", "Si", "Si", "Si", "Si", "Si", "Si", "Si", "Si", "Si", "C", "C", "C", "C", "C", "C", "C", "C", "C", "Si", "Si", "Si", "Si", "Si", "Si", "Si", "Si", "Si", "C", "C", "C", "C", "C", "C", "C", "C", "C", "Si", "Si", "Si", "Si", "Si", "Si", "Si", "Si", "Si", "Ir", "Sn", "Sn", "Sn", "Si", "Ir", "Ir", "Ir", "Sn", "Sn", "Sn", "Sn", "Sn", "Sn", "Sn", "Sn", "Ir", "Ir", "Ir", "Ir", "Sn", "Sn", "Sn", "Sn", "Sn", "Sn", "Sn", "Sn", "Ir", "Ir", "Ir", "Ir"], "cartesian_positions_angstrom": [[5.424, 5.949, -16.864], [0.699, 5.82, -16.799], [7.649, 2.059, -16.744], [3.113, 1.978, -16.48], [5.688, 0.26, -14.953], [3.054, 4.774, -14.978], [-1.687, 4.764, -15.027], [0.481, 0.544, -14.93], [0.558, 5.483, -13.803], [7.639, 2.385, -13.76], [3.176, 7.139, -13.646], [1.764, 2.609, -13.664], [4.608, 2.38, -13.684], [-3.256, 6.346, -13.534], [6.066, 3.77, -12.485], [0.044, 3.564, -12.452], [1.945, 0.586, -12.404], [-1.256, 6.445, -12.373], [3.269, 3.649, -12.166], [4.275, 5.805, -12.107], [7.494, 0.825, -12.147], [1.405, 6.743, -12.122], [4.52, 0.699, -12.119], [0.007, 3.56, -10.517], [6.138, 3.602, -10.486], [1.549, 0.83, -10.49], [-1.484, 6.229, -10.445], [1.526, 6.268, -10.323], [7.666, 0.897, -10.336], [3.064, 3.512, -10.318], [4.56, 6.194, -10.303], [4.587, 0.919, -10.272], [-1.526, 4.449, -9.848], [0.027, 1.782, -9.856], [-3.077, 7.071, -9.817], [1.521, 4.45, -9.8], [6.126, 1.835, -9.758], [3.034, 1.754, -9.721], [4.606, 4.423, -9.711], [-0.016, 7.126, -9.672], [3.064, 7.112, -9.684], [-1.534, 4.44, -7.924], [0.012, 1.777, -7.932], [-3.071, 7.095, -7.903], [1.526, 4.444, -7.894], [6.149, 1.798, -7.871], [4.615, 4.424, -7.843], [3.052, 1.766, -7.842], [3.069, 7.115, -7.829], [-0.009, 7.111, -7.816], [-1.53, 2.67, -7.268], [-3.071, 5.323, -7.252], [0.012, 0.004, -7.256], [-0.007, 5.323, -7.24], [1.527, 2.669, -7.245], [3.069, 5.325, -7.234], [-1.557, 7.989, -7.218], [4.602, 2.657, -7.22], [6.149, 0.018, -7.217], [0.003, 0.004, -5.357], [7.695, 2.666, -5.362], [6.153, 5.327, -5.353], [-1.548, 7.992, -5.333], [1.529, 2.669, -5.349], [-0.006, 5.326, -5.346], [1.535, 8.001, -5.333], [4.607, 2.66, -5.335], [3.069, 5.328, -5.344], [3.077, 7.108, -4.721], [6.152, 1.782, -4.716], [4.612, 4.44, -4.72], [-3.08, 7.103, -4.717], [-0.002, 1.777, -4.72], [-1.541, 4.44, -4.72], [-0.005, 7.106, -4.716], [3.068, 1.776, -4.715], [1.532, 4.44, -4.716], [3.077, 7.105, -2.831], [6.153, 1.776, -2.831], [4.615, 4.441, -2.831], [-3.077, 7.105, -2.831], [0.0, 1.776, -2.831], [-1.538, 4.441, -2.831], [0.0, 7.105, -2.831], [3.077, 1.776, -2.831], [1.538, 4.441, -2.831], [1.538, 6.217, -2.204], [4.615, 0.888, -2.204], [3.077, 3.553, -2.204], [4.615, 6.217, -2.204], [7.692, 0.888, -2.204], [6.153, 3.553, -2.204], [-1.538, 6.217, -2.204], [1.538, 0.888, -2.204], [0.0, 3.553, -2.204], [1.538, 6.217, -0.317], [4.615, 0.888, -0.317], [3.077, 3.553, -0.317], [4.615, 6.217, -0.317], [7.692, 0.888, -0.317], [6.153, 3.553, -0.317], [-1.538, 6.217, -0.317], [1.538, 0.888, -0.317], [0.0, 3.553, -0.317], [0.0, 0.0, 0.314], [7.692, 2.664, 0.314], [6.153, 5.329, 0.314], [-1.538, 7.993, 0.314], [1.538, 2.664, 0.314], [0.0, 5.329, 0.314], [1.538, 7.993, 0.314], [4.615, 2.664, 0.314], [3.077, 5.329, 0.314], [0.0, 0.0, 2.206], [7.692, 2.664, 2.206], [6.153, 5.329, 2.206], [-1.538, 7.993, 2.206], [1.538, 2.664, 2.206], [0.0, 5.329, 2.206], [1.538, 7.993, 2.206], [4.615, 2.664, 2.206], [3.077, 5.329, 2.206], [1.538, 6.217, 2.831], [4.615, 0.888, 2.831], [3.077, 3.553, 2.831], [4.615, 6.217, 2.831], [7.692, 0.888, 2.831], [6.153, 3.553, 2.831], [-1.538, 6.217, 2.831], [1.538, 0.888, 2.831], [0.0, 3.553, 2.831], [1.55, 6.22, 4.717], [4.623, 0.895, 4.717], [3.077, 3.553, 4.696], [4.606, 6.22, 4.717], [7.693, 0.888, 4.729], [6.153, 3.543, 4.717], [-1.538, 6.218, 4.722], [1.533, 0.896, 4.717], [0.003, 3.542, 4.717], [3.078, 7.117, 5.378], [6.164, 1.771, 5.379], [4.61, 4.437, 5.327], [-3.09, 7.114, 5.335], [-0.009, 1.77, 5.378], [-1.537, 4.425, 5.334], [0.016, 7.114, 5.334], [3.078, 1.785, 5.328], [1.545, 4.437, 5.327], [4.608, 4.435, 7.2], [1.55, 4.435, 7.199], [3.079, 1.788, 7.201], [0.023, 7.118, 7.205], [-1.537, 4.416, 7.205], [-3.094, 7.117, 7.206], [6.174, 1.766, 7.298], [-0.016, 1.765, 7.296], [3.079, 7.126, 7.296], [-0.003, 5.332, 7.772], [-3.07, 5.331, 7.774], [-1.536, 7.989, 7.776], [1.53, 2.659, 7.85], [4.627, 2.658, 7.852], [3.078, 5.34, 7.848], [1.532, 7.988, 7.983], [-4.603, 7.988, 7.982], [-1.535, 2.675, 7.984], [-3.073, 5.329, 9.608], [0.001, 5.33, 9.604], [-1.535, 7.994, 9.611], [1.533, 2.661, 9.745], [4.627, 2.659, 9.747], [3.079, 5.336, 9.743], [1.51, 7.974, 9.98], [-4.579, 7.973, 9.979], [-1.534, 2.701, 9.981], [4.64, 4.452, 10.22], [3.08, 1.754, 10.224], [1.518, 4.455, 10.216], [-1.534, 4.593, 10.392], [-0.128, 7.028, 10.392], [-2.941, 7.028, 10.393], [0.063, 1.808, 10.644], [3.082, 7.035, 10.642], [6.1, 1.808, 10.646], [-1.525, 6.212, 12.37], [3.086, 1.069, 12.656], [5.249, 4.783, 12.646], [0.92, 4.784, 12.646], [7.703, 0.872, 13.005], [0.46, 2.014, 13.163], [3.099, 6.57, 13.156], [5.725, 2.023, 13.168], [-3.699, 7.462, 14.058], [-1.516, 3.663, 14.08], [0.674, 7.467, 14.057], [3.088, 3.566, 14.266], [3.084, 6.279, 15.951], [5.429, 2.184, 15.942], [-1.545, 6.209, 16.104], [0.723, 2.181, 15.945], [0.717, 7.506, 16.772], [3.058, 3.572, 16.896], [-3.788, 7.518, 16.798], [-1.539, 3.604, 16.804], [5.338, 4.856, 17.713], [7.688, 0.893, 17.634], [0.797, 4.869, 17.706], [3.08, 0.943, 17.687], [0.687, 7.511, 19.512], [3.016, 3.608, 19.62], [-3.816, 7.514, 19.52], [-1.568, 3.645, 19.547], [3.073, 0.899, 20.415], [0.722, 4.886, 20.465], [7.62, 0.914, 20.303], [5.348, 4.915, 20.466]]}}, {"contact_face": "(111)", "contact_strains_percent": [4.4, 4.4], "area_angstrom2": 57.4, "formula": "C56Ir13Si63Sn20", "electron_barrier_eV": 1.08, "hole_barrier_eV": 1.82, "interface_energy_J_per_m2": 1.68, "rough_electron_barrier_at_the_opposite_face_eV": 1.44, "k_mesh": [4, 4, 1], "largest_force_eV_per_angstrom": 0.086, "relaxation_settled": true, "thickest_mixed_layer_angstrom": 0.0, "contact_atoms": 33, "contact_atoms_over_3.6_angstrom_from_the_semiconductors": 18, "structure_from_the_learned_potential": {"lattice_angstrom": [[-1.538, 7.993, 0.0], [-6.153, -5.329, 0.0], [2.489, -1.752, 34.836]], "species": ["Sn", "Sn", "Sn", "Sn", "Sn", "Sn", "Ir", "Ir", "Ir", "Si", "Si", "Si", "Si", "Si", "Si", "Si", "C", "C", "C", "C", "C", "C", "C", "Si", "Si", "Si", "Si", "Si", "Si", "Si", "C", "C", "C", "C", "C", "C", "C", "Si", "Si", "Si", "Si", "Si", "Si", "Si", "C", "C", "C", "C", "C", "C", "C", "Si", "Si", "Si", "Si", "Si", "Si", "Si", "C", "C", "C", "C", "C", "C", "C", "Si", "Si", "Si", "Si", "Si", "Si", "Si", "C", "C", "C", "C", "C", "C", "C", "Si", "Si", "Si", "Si", "Si", "Si", "Si", "C", "C", "C", "C", "C", "C", "C", "Si", "Si", "Si", "Si", "Si", "Si", "Si", "C", "C", "C", "C", "C", "C", "C", "Si", "Si", "Si", "Si", "Si", "Si", "Si", "C", "C", "C", "C", "C", "C", "C", "Si", "Si", "Si", "Si", "Si", "Si", "Si", "Ir", "Sn", "Sn", "Ir", "Ir", "Ir", "Sn", "Sn", "Sn", "Sn", "Sn", "Sn", "Ir", "Ir", "Ir", "Sn", "Sn", "Sn", "Sn", "Sn", "Sn", "Ir", "Ir", "Ir"], "cartesian_positions_angstrom": [[-6.605, 3.502, -14.082], [-3.474, 0.023, -14.006], [-1.996, 4.422, -13.674], [-5.097, -1.934, -12.234], [-4.236, 2.544, -12.292], [-0.938, -0.69, -12.061], [-6.496, 3.49, -11.172], [-2.995, 4.562, -11.001], [-3.735, 0.263, -11.0], [-5.971, 1.425, -9.9], [-2.225, -1.309, -9.838], [-2.658, 2.088, -9.846], [-6.325, -3.26, -9.704], [-4.947, 4.541, -9.669], [-1.142, 4.641, -9.685], [-4.753, -1.199, -9.525], [-1.6, -0.928, -8.023], [-6.1, 1.734, -7.946], [-3.035, 1.849, -7.924], [-6.162, -3.533, -7.836], [-1.502, 4.47, -7.83], [-4.668, 4.41, -7.818], [-4.631, -0.894, -7.716], [-1.542, 7.961, -7.384], [-3.068, 0.038, -7.285], [-3.093, 5.313, -7.272], [-4.605, 2.644, -7.268], [-1.53, 2.694, -7.2], [-6.148, 0.022, -7.164], [-4.631, -2.685, -7.146], [-4.621, -2.674, -5.288], [-6.155, 0.011, -5.3], [-3.063, 0.014, -5.371], [-4.614, 2.653, -5.36], [-0.005, -0.016, -5.422], [-1.54, 2.675, -5.323], [-3.085, 5.329, -5.365], [-6.163, -3.569, -4.721], [-1.544, 4.449, -4.709], [-4.606, -0.882, -4.713], [-6.158, 1.786, -4.724], [-1.535, -0.887, -4.74], [-3.076, 1.778, -4.718], [-4.613, 4.431, -4.716], [-6.153, -3.553, -2.831], [-1.538, 4.441, -2.831], [-4.615, -0.888, -2.831], [-6.153, 1.776, -2.831], [-1.538, -0.888, -2.831], [-3.077, 1.776, -2.831], [-4.615, 4.441, -2.831], [-1.538, 0.888, -2.204], [-3.077, 3.553, -2.204], [-6.153, -1.776, -2.204], [-1.538, 6.217, -2.204], [-3.077, -1.776, -2.204], [-4.615, 0.888, -2.204], [-6.153, 3.553, -2.204], [-1.538, 0.888, -0.317], [-3.077, 3.553, -0.317], [-6.153, -1.776, -0.317], [-1.538, 6.217, -0.317], [-3.077, -1.776, -0.317], [-4.615, 0.888, -0.317], [-6.153, 3.553, -0.317], [-4.615, -2.664, 0.314], [-6.153, 0.0, 0.314], [-3.077, 0.0, 0.314], [-4.615, 2.664, 0.314], [0.0, 0.0, 0.314], [-1.538, 2.664, 0.314], [-3.077, 5.329, 0.314], [-4.615, -2.664, 2.206], [-6.153, 0.0, 2.206], [-3.077, 0.0, 2.206], [-4.615, 2.664, 2.206], [0.0, 0.0, 2.206], [-1.538, 2.664, 2.206], [-3.077, 5.329, 2.206], [-1.538, 0.888, 2.831], [-3.077, 3.553, 2.831], [-6.153, -1.776, 2.831], [-1.538, 6.217, 2.831], [-3.077, -1.776, 2.831], [-4.615, 0.888, 2.831], [-6.153, 3.553, 2.831], [-1.538, 0.889, 4.723], [-3.078, 3.546, 4.72], [-6.148, -1.778, 4.723], [-1.542, 6.214, 4.723], [-3.07, -1.773, 4.72], [-4.616, 0.894, 4.723], [-6.159, 3.558, 4.72], [-6.16, -3.552, 5.358], [-1.539, 4.43, 5.338], [-4.605, -0.882, 5.338], [-6.163, 1.783, 5.338], [-1.536, -0.882, 5.358], [-3.073, 1.772, 5.358], [-4.615, 4.441, 5.338], [-6.172, 1.786, 7.226], [-4.599, -0.875, 7.226], [-1.536, 4.422, 7.226], [-4.616, 4.442, 7.225], [-6.168, -3.551, 7.26], [-1.531, -0.875, 7.26], [-3.07, 1.765, 7.26], [-6.153, 0.002, 7.792], [-3.062, 5.335, 7.833], [-4.618, 2.651, 7.833], [-4.627, -2.653, 7.834], [-3.064, -0.001, 7.923], [-1.548, 2.655, 7.923], [-0.004, 0.014, 7.923], [-6.156, 0.002, 9.648], [-3.051, 5.322, 9.711], [-4.623, -2.634, 9.712], [-4.637, 2.647, 9.712], [-3.058, -0.008, 9.866], [-6.156, -5.306, 9.865], [-1.558, 2.653, 9.866], [-4.617, 4.444, 10.189], [-1.518, 4.457, 10.339], [-4.639, -0.875, 10.341], [-6.152, 1.753, 10.341], [-1.513, -0.962, 10.543], [-3.154, 1.794, 10.544], [-6.102, -3.492, 10.544], [-6.156, 0.001, 12.003], [-4.607, 4.445, 12.68], [-1.547, 0.895, 12.947], [-2.792, 6.385, 12.941], [-3.857, 1.894, 12.939], [-5.663, -2.951, 12.943], [-1.764, 3.878, 13.722], [-6.534, 2.275, 13.714], [-4.011, -0.81, 13.719], [-2.661, 6.25, 15.68], [-4.04, 1.858, 15.677], [-5.612, -2.75, 15.698], [-3.668, -0.854, 16.468], [-6.652, 2.612, 16.461], [-1.991, 3.609, 16.471], [-6.16, 0.03, 17.303], [-1.562, 0.882, 17.251], [-4.586, 4.443, 17.318], [-3.662, -0.938, 19.178], [-6.683, 2.748, 19.166], [-1.974, 3.532, 19.187], [-6.166, 0.005, 20.065], [-1.546, 0.861, 19.91], [-4.627, 4.46, 20.028]]}, "structure_relaxed_in_r2scan": {"lattice_angstrom": [[-1.538, 7.993, 0.0], [-6.153, -5.329, 0.0], [2.415, -1.722, 34.794]], "species": ["Sn", "Sn", "Sn", "Sn", "Sn", "Sn", "Ir", "Ir", "Ir", "Si", "Si", "Si", "Si", "Si", "Si", "Si", "C", "C", "C", "C", "C", "C", "C", "Si", "Si", "Si", "Si", "Si", "Si", "Si", "C", "C", "C", "C", "C", "C", "C", "Si", "Si", "Si", "Si", "Si", "Si", "Si", "C", "C", "C", "C", "C", "C", "C", "Si", "Si", "Si", "Si", "Si", "Si", "Si", "C", "C", "C", "C", "C", "C", "C", "Si", "Si", "Si", "Si", "Si", "Si", "Si", "C", "C", "C", "C", "C", "C", "C", "Si", "Si", "Si", "Si", "Si", "Si", "Si", "C", "C", "C", "C", "C", "C", "C", "Si", "Si", "Si", "Si", "Si", "Si", "Si", "C", "C", "C", "C", "C", "C", "C", "Si", "Si", "Si", "Si", "Si", "Si", "Si", "C", "C", "C", "C", "C", "C", "C", "Si", "Si", "Si", "Si", "Si", "Si", "Si", "Ir", "Sn", "Sn", "Ir", "Ir", "Ir", "Sn", "Sn", "Sn", "Sn", "Sn", "Sn", "Ir", "Ir", "Ir", "Sn", "Sn", "Sn", "Sn", "Sn", "Sn", "Ir", "Ir", "Ir"], "cartesian_positions_angstrom": [[-6.545, 3.493, -14.065], [-3.407, 0.036, -13.964], [-1.96, 4.441, -13.703], [-5.099, -1.921, -12.262], [-4.203, 2.562, -12.261], [-0.898, -0.669, -12.062], [-6.489, 3.485, -11.16], [-2.965, 4.628, -11.033], [-3.732, 0.287, -11.002], [-5.964, 1.42, -9.894], [-2.213, -1.272, -9.853], [-2.648, 2.071, -9.83], [-6.31, -3.27, -9.692], [-4.917, 4.554, -9.695], [-1.162, 4.623, -9.666], [-4.759, -1.168, -9.55], [-1.603, -0.924, -8.02], [-6.106, 1.732, -7.945], [-3.035, 1.847, -7.92], [-6.163, -3.529, -7.826], [-1.51, 4.463, -7.816], [-4.666, 4.42, -7.833], [-4.642, -0.899, -7.729], [-1.541, 7.963, -7.383], [-3.076, 0.036, -7.288], [-3.098, 5.317, -7.274], [-4.61, 2.652, -7.272], [-1.533, 2.689, -7.188], [-6.153, 0.021, -7.161], [-4.628, -2.683, -7.146], [-4.619, -2.674, -5.289], [-6.156, 0.008, -5.297], [-3.066, 0.012, -5.371], [-4.615, 2.655, -5.358], [-0.005, -0.017, -5.418], [-1.54, 2.672, -5.314], [-3.086, 5.33, -5.364], [-6.162, -3.57, -4.722], [-1.546, 4.448, -4.709], [-4.608, -0.883, -4.713], [-6.159, 1.784, -4.725], [-1.536, -0.887, -4.742], [-3.08, 1.778, -4.719], [-4.612, 4.431, -4.717], [-6.153, -3.553, -2.831], [-1.538, 4.441, -2.831], [-4.615, -0.888, -2.831], [-6.153, 1.776, -2.831], [-1.538, -0.888, -2.831], [-3.077, 1.776, -2.831], [-4.615, 4.441, -2.831], [-1.538, 0.888, -2.204], [-3.077, 3.553, -2.204], [-6.153, -1.776, -2.204], [-1.538, 6.217, -2.204], [-3.077, -1.776, -2.204], [-4.615, 0.888, -2.204], [-6.153, 3.553, -2.204], [-1.538, 0.888, -0.317], [-3.077, 3.553, -0.317], [-6.153, -1.776, -0.317], [-1.538, 6.217, -0.317], [-3.077, -1.776, -0.317], [-4.615, 0.888, -0.317], [-6.153, 3.553, -0.317], [-4.615, -2.664, 0.314], [-6.153, 0.0, 0.314], [-3.077, 0.0, 0.314], [-4.615, 2.664, 0.314], [0.0, 0.0, 0.314], [-1.538, 2.664, 0.314], [-3.077, 5.329, 0.314], [-4.615, -2.664, 2.206], [-6.153, 0.0, 2.206], [-3.077, 0.0, 2.206], [-4.615, 2.664, 2.206], [0.0, 0.0, 2.206], [-1.538, 2.664, 2.206], [-3.077, 5.329, 2.206], [-1.538, 0.888, 2.831], [-3.077, 3.553, 2.831], [-6.153, -1.776, 2.831], [-1.538, 6.217, 2.831], [-3.077, -1.776, 2.831], [-4.615, 0.888, 2.831], [-6.153, 3.553, 2.831], [-1.539, 0.887, 4.72], [-3.076, 3.546, 4.721], [-6.148, -1.778, 4.722], [-1.542, 6.212, 4.722], [-3.072, -1.774, 4.72], [-4.616, 0.892, 4.722], [-6.159, 3.554, 4.721], [-6.161, -3.555, 5.355], [-1.536, 4.43, 5.343], [-4.608, -0.883, 5.342], [-6.162, 1.778, 5.342], [-1.536, -0.884, 5.355], [-3.073, 1.769, 5.356], [-4.614, 4.439, 5.336], [-6.168, 1.776, 7.233], [-4.604, -0.877, 7.231], [-1.532, 4.425, 7.234], [-4.614, 4.438, 7.216], [-6.166, -3.556, 7.253], [-1.532, -0.879, 7.252], [-3.07, 1.763, 7.255], [-6.151, -0.002, 7.824], [-3.065, 5.332, 7.837], [-4.616, 2.651, 7.836], [-4.624, -2.66, 7.83], [-3.062, -0.008, 7.921], [-1.548, 2.652, 7.92], [-0.003, 0.009, 7.92], [-6.149, -0.006, 9.704], [-3.053, 5.317, 9.712], [-4.616, -2.649, 9.702], [-4.631, 2.648, 9.711], [-3.049, -0.02, 9.856], [-6.154, -5.309, 9.855], [-1.563, 2.642, 9.856], [-4.613, 4.437, 10.227], [-1.539, 4.436, 10.339], [-4.612, -0.902, 10.336], [-6.148, 1.774, 10.341], [-1.499, -0.967, 10.546], [-3.161, 1.773, 10.54], [-6.107, -3.493, 10.526], [-6.146, -0.01, 11.953], [-4.59, 4.433, 12.706], [-1.52, 0.899, 12.954], [-2.782, 6.389, 12.95], [-3.846, 1.866, 12.926], [-5.646, -2.926, 12.893], [-1.741, 3.91, 13.713], [-6.489, 2.249, 13.678], [-4.008, -0.825, 13.724], [-2.663, 6.261, 15.681], [-4.054, 1.858, 15.672], [-5.637, -2.749, 15.676], [-3.664, -0.831, 16.448], [-6.666, 2.581, 16.412], [-1.974, 3.596, 16.424], [-6.147, 0.021, 17.297], [-1.558, 0.883, 17.258], [-4.592, 4.462, 17.28], [-3.678, -0.894, 19.171], [-6.702, 2.786, 19.126], [-2.043, 3.595, 19.144], [-6.184, 0.046, 20.024], [-1.52, 0.928, 19.92], [-4.646, 4.472, 19.976]]}}], "notes_on_the_results": {"notes": ["the chemical potentials given are in the middle of the range that the two crystals allow; the search could add or remove atoms at those, as if from a reservoir, and the interface energy includes what that gained; had the two crystals been their only source, with pure elements left over, the same cells would give about 2.2 J/m², or less if those elements reacted in turn"]}, "run_times": ["structure search with the learned potential PET-MAD, 2 runs (152 to 217 atoms): 749 to 817 s each on 16 vCPUs (AMD EPYC).", "r²SCAN relaxation in our DFT code, 2 runs (152 to 217 atoms): 105 to 126 s each on 16 vCPUs (AMD EPYC).", "r²SCAN single point in our DFT code (217 atoms): 962 s on 16 vCPUs (AMD EPYC).", "r²SCAN single point in our DFT code (152 atoms): 115 s on 16 vCPUs (AMD EPYC)."]}